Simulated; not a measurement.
{"formula": "C2H12B2N2", "space_group": "P2_1/c", "property": "relaxed structure and formation energy", "method": {"name": "r²SCAN+rVV10", "program": "dft", "known_error": "On molecular and organic crystals with hydrogen in our tests, none with a Hubbard U, it put 14 formation energies 0.1 eV per atom below their measured enthalpies, and made volumes 5% too small, on average. Its competing phases and elements may have used any of our builds. Put on one zero, their energies agreed within 0.13 meV per atom in nine of ten, but about one magnetic run in fifty ended in another state."}, "notes": ["A learned potential took the relaxation's first steps, and DFT finished it. No distortion of lower symmetry was looked for, except any that an order of spins or orbitals brings, so the crystal may be unstable against one.", "The hull is built from a list of measured and predicted phases of these elements, in the same method. Most of those were relaxed by a learned potential and then loosely by DFT, which in a few left the potential's cell as it was.", "The formation energy leaves out zero-point energy, which matters with so much hydrogen, and in our tests those of compounds rich in N–H bonds lay 0.06 to 0.19 eV per atom below their measured enthalpies.", "The cohesive energy is relative to free atoms, and not to free molecules.", "An organic compound can lie far above the hull and still keep, since its bonds change only over high barriers.", "The groups are judged by their atoms' distances, and leave out bonds to metals.", "A label such as H1 counts that element's sites, in the structure's order.", "The formation energy is relative to graphite, H₂ molecules, α-rhombohedral B and N₂ molecules.", "Our list of phases has no other structure of this formula, so none was compared.", "In a crystal of molecules, the gap in r²SCAN+rVV10 was typically 35 to 45% narrower than by G₀W₀ in our tests."], "structure": {"cell": {"a": 4.498, "b": 6.703, "c": 9.601, "beta": 117.6}, "sites": [["C", "4e", 0.0547, 0.2176, 0.0474], ["H", "4e", 0.0354, 0.6413, 0.9289], ["H", "4e", 0.1766, 0.7282, 0.1934], ["H", "4e", 0.2111, 0.5187, 0.3422], ["H", "4e", 0.2697, 0.0836, 0.3033], ["H", "4e", 0.2995, 0.2472, 0.0529], ["H", "4e", 0.4117, 0.6494, 0.6346], ["B", "4e", 0.0679, 0.0458, 0.1676], ["N", "4e", 0.1723, 0.66, 0.6201]], "relaxed_in": "r²SCAN+rVV10", "before_relaxation": {"source": "a measured one from the Crystallography Open Database", "space_group": "P2_1/c", "cell": {"a": 4.576, "b": 6.811, "c": 9.757, "beta": 116.7}, "sites": [["C", "4e", 0.0536, 0.2145, 0.0457], ["H", "4e", 0.0248, 0.662, 0.9348], ["H", "4e", 0.1739, 0.745, 0.1809], ["H", "4e", 0.1859, 0.5231, 0.3399], ["H", "4e", 0.2532, 0.0834, 0.2872], ["H", "4e", 0.2677, 0.2362, 0.0487], ["H", "4e", 0.3679, 0.6455, 0.6279], ["B", "4e", 0.0661, 0.0468, 0.1648], ["N", "4e", 0.1685, 0.6566, 0.6176]]}}, "values": {"formation_energy_eV_per_atom": -0.253, "energy_above_hull_meV_per_atom": 205, "cohesive_energy_eV_per_atom": 3.9, "band_gap_eV": 6.6, "gap_is_direct": false, "least_direct_gap_eV": 6.72, "density_g_per_cm3": 1.11, "volume_Å3_per_atom": 7.12, "magnetic_order": "none", "covalent_groups_of_non_metals_per_formula_unit": {"C2H12B2N2": 1}, "dimensions_of_bonding": 0, "is_polar": false, "nearest_neighbours_Å": {"H–N": 1.02, "C–H": 1.09, "H–B": 1.22}, "neighbours": {"C": "2 H at 1.09 and 1.10 Å (107° apart), 1 N at 1.50 Å and 1 B at 1.61 Å (N–C–B 111°)", "H1 and H5": "1 C at 1.09 to 1.10 Å", "H2 and H6": "1 N at 1.02 Å", "H3 and H4": "1 B at 1.22 to 1.23 Å", "B": "2 H at 1.22 and 1.23 Å (110° apart), 1 N at 1.59 Å and 1 C at 1.61 Å (N–B–C 109°)", "N": "2 H at 1.02 Å (106° apart), 1 C at 1.50 Å and 1 B at 1.59 Å (C–N–B 113°)"}, "lowest_mixture_of_other_formulas": [{"formula": "CH4", "space_group": "I-43m", "share_of_atoms": 0.556, "formation_energy_eV_per_atom": -0.258, "structure_is_from": "the Materials Project"}, {"formula": "H2", "space_group": "I4/mmm", "share_of_atoms": 0.222, "formation_energy_eV_per_atom": -0.004, "structure_is_from": "the Materials Project"}, {"formula": "BN", "space_group": "P6_3/mmc", "share_of_atoms": 0.222, "formation_energy_eV_per_atom": -1.409, "structure_is_from": "the Materials Project"}], "energy_above_that_mixture_meV_per_atom": 205}, "measured": ["Measured at 100 K: a = 4.576 Å, b = 6.811 Å, c = 9.757 Å and β = 116.70° (Chen et al., Journal of the American Chemical Society, 2014; COD 4123181). The relaxed volume is 5.6% smaller. In the measured cell, the relaxed fractional coordinates put every atom but H within 0.04 Å of its measured place, and every H within 0.19 Å. A measured place of H is often rough, above all where it was found with X-rays, which hardly see H and put it too near the atom that it is bonded to.", "Measured: volume 7.55 Å³/atom (100 K, diffraction)."], "notes_on_the_results": {"notes": ["Its volume ends 6% smaller than in the measured structure from which it began. The calculation leaves out thermal and zero-point expansion.", "The strongest bonds, judged by their lengths, form separate C₂H₁₂B₂N₂ groups, and the shortest contact between those is H–H at 1.96 Å. Between atoms other than H it is B–N at 3.35 Å.", "The relaxed crystal is itself among the listed phases, and the Materials Project or the COD lists a sample in its space group.", "No moments survive from a start with parallel spins.", "The band gap is indirect, from the zone-boundary point k = (0.5, 0.5, −0.5) to a point near k = (0, 0.47, 0). The least direct gap lies at a point near k = (0.26, 0, −0.53). Here k is in the reciprocal axes of the conventional cell."]}, "run_times": {"relaxation_and_ground_state": ["The learned potential PET-MAD, first guess at the structure, which DFT may not use (36 atoms): 25 s on 4 vCPUs (AMD EPYC).", "r²SCAN+rVV10 single point (36 atoms, 36 k-points, spin-polarised): 7 s on 16 vCPUs (AMD EPYC).", "r²SCAN+rVV10 relaxation, 2 runs (36 atoms): 10 s (144 k-points, 2 steps) and 15 s (36 k-points, 13 steps) on 16 vCPUs (AMD EPYC).", "r²SCAN+rVV10 single point with band energies, 3 runs (36 atoms, 40 k-points): from 3 s (bands at 20 k-points) to 8 s (bands at 93 k-points) on 16 vCPUs, summing to 17 s.", "Together these used 15 vCPU-minutes."]}}